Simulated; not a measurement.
{"formula": "Dy4O4(BO3)Cl", "space_group": "P2_1/c", "property": "Bader charges", "method": {"name": "r²SCAN, with Bader's analysis of the density", "program": "our DFT code", "known_error": "In our tests on ten compounds of lanthanides with 4f in the core, our DFT code's charge on the lanthanide was 0.03 to 0.08 e higher than VASP's, and no other element's differed by more."}, "notes": ["Sites are numbered by element in the order of the structure's list, and are given only where an element's atoms differ by 0.05 e or more.", "A Bader charge is not an oxidation state: in a salt it's usually smaller, and in an alloy it also counts how the atoms share the space.", "Our own script averages the atoms' charges, and gives any maximum of the density on a bond between two like atoms of a non-metal or metalloid to those atoms.", "The remaining notes are on the crystal's structure and ground state.", "Dy is calculated as trivalent, with its 4f electrons held in the core, so their moment and levels are left out. Its PAW file is pslibrary's, regenerated with an added f projector that was set by agreement with VASP.", "The gap in r²SCAN is usually too narrow, but the 4f levels that are left out, above all Pr's and Tb's, can really lie inside a wide gap, and make the real one narrower still."], "structure": {"cell": {"a": 8.575, "b": 8.002, "c": 12.219, "beta": 120.12}, "sites": [["Dy", "4e", 0.0711, 0.1396, 0.4202], ["Dy", "4e", 0.0754, 0.6172, 0.4087], ["Dy", "4e", 0.2977, 0.1244, 0.7793], ["Dy", "4e", 0.3193, 0.6141, 0.7801], ["B", "4e", 0.3686, 0.1314, 0.0866], ["O", "4e", 0.0395, 0.1222, 0.5971], ["O", "4e", 0.0738, 0.6212, 0.5928], ["O", "4e", 0.1796, 0.1175, 0.2826], ["O", "4e", 0.19, 0.6376, 0.2738], ["O", "4e", 0.2743, 0.1104, 0.9575], ["O", "4e", 0.3835, 0.2099, 0.6332], ["O", "4e", 0.4364, 0.502, 0.6662], ["Cl", "4e", 0.3836, 0.6515, 0.0328]], "relaxed_in": "r²SCAN", "starting_structure": "a calculated one from the Materials Project"}, "values": {"mean_charges_e": {"Dy": 2.2, "B": 2.41, "O": -1.49, "Cl": -0.8}, "charges_of_unlike_sites_e": {"O1": -1.42, "O2": -1.4, "O3": -1.42, "O4": -1.42, "O5": -1.58, "O6": -1.58, "O7": -1.57}, "mean_basin_volumes_Å3": {"Dy": 13.7, "B": 1.5, "O": 14.0, "Cl": 27.0}}, "ground_state": {"method": "r²SCAN", "program": "our DFT code", "energy_above_hull_meV_per_atom": 0, "magnetic_order_without_4f_moments": "none"}, "run_times": {"this_property": ["Our DFT code, r²SCAN single point with Bader charges (52 atoms, 60 k-points): 63 s on 16 vCPUs (AMD EPYC)."]}}